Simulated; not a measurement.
{"formula": "YbCo2", "space_group": "Fd-3m", "property": "relaxed structure and formation energy", "method": {"name": "r²SCAN", "program": "our DFT code", "known_error": "On magnetic metals in our tests, it missed measured formation enthalpies by 0.08 eV per atom and volumes by 2% on average."}, "notes": ["A learned potential took the relaxation's first steps, and DFT finished it. No distortion of lower symmetry was looked for, except any that an order of spins or orbitals brings, so the crystal may be unstable against one.", "The hull is built from a list of measured and predicted phases of these elements, in the same method. Most of those were relaxed by a learned potential and then loosely by DFT, which in a few left the potential's cell as it was.", "In our tests the cohesive energies of 22 transition metals missed by 0.4 eV per atom on average, and a compound carries its elements' errors in proportion.", "The states at the Fermi level are averaged over about 0.1 eV.", "The formation energy is relative to fcc Yb and ferromagnetic fcc Co (lower in r²SCAN than its usual form).", "r²SCAN binds trivalent Yb too weakly, by about 0.6 eV for each Yb atom beyond its usual error, and divalent YbCl₂ by 0.4, in our tests against measurement. It also puts Yb's filled 4f levels too high, which narrows the gap of a compound of divalent Yb or closes it. r²SCAN puts the magnetic metals Cr, Fe and Co too low in energy beside many of their compounds, so one that has been made can seem unstable, most of all where that element is among its competing phases. In our tests, the formation energies of CoSb, Co₂P, Zr₂Co, HfCo₂, FeGe, FeSi and Cr₃Si lay about 0.1 to 0.2 eV per atom above measured ones, but those of Pt's alloys with Cr or Fe (CrPt₃, FePt, FePt₃ and Fe₃Pt) lay about as far below.", "r²SCAN can give a metal moments that are too large, or that the real one lacks, and can choose the wrong order."], "caution": "Some of these results are doubtful; see the notes after them.", "structure": {"origin_choice": 2, "cell": {"a": 7.106}, "sites": [["Yb", "8a", 0.125, 0.125, 0.125], ["Co", "16d", 0.5, 0.5, 0.5]], "relaxed_in": "r²SCAN", "before_relaxation": {"source": "a measured one from the Crystallography Open Database", "space_group": "Fd-3m", "origin_choice": 2, "cell": {"a": 7.12}, "sites": [["Yb", "8a", 0.125, 0.125, 0.125], ["Co", "16d", 0.5, 0.5, 0.5]]}}, "values": {"formation_energy_eV_per_atom": -0.057, "energy_above_hull_meV_per_atom": 0, "cohesive_energy_eV_per_atom": 3.88, "band_gap_eV": 0.0, "states_at_fermi_level_per_eV_per_atom": 1.1, "unenhanced_sommerfeld_coefficient_mJ_per_K2_per_mol_of_atoms": 2.59, "density_g_per_cm3": 10.77, "volume_Å3_per_atom": 14.95, "magnetic_order": "ferromagnetic", "kind_of_order_is_decided_in_this_method": true, "net_moment_μB_per_formula_unit": 2.96, "formation_energy_with_spin_orbit_eV_per_atom": -0.09, "band_gap_with_spin_orbit_eV": 0.0, "states_at_fermi_level_with_spin_orbit_per_eV_per_atom": 1.49, "dimensions_of_bonding": 3, "is_polar": false, "nearest_neighbours_Å": {"Co–Co": 2.51, "Yb–Co": 2.95}, "neighbours": {"Yb": "12 Co at 2.95 Å and 4 Yb at 3.08 Å", "Co": "6 Co at 2.51 Å and 6 Yb at 2.95 Å [icosahedron]"}, "lowest_mixture_of_other_formulas": [{"formula": "YbCo3", "space_group": "R-3m", "share_of_atoms": 0.889, "formation_energy_eV_per_atom": -0.05, "structure_is_from": "the Materials Project"}, {"formula": "Yb", "space_group": "Im-3m", "share_of_atoms": 0.111, "formation_energy_eV_per_atom": -0.024, "lies_below_the_elements_reference": true, "structure_is_from": "the Materials Project"}], "energy_above_that_mixture_meV_per_atom": -11}, "measured": ["Measured at an unlisted temperature: a = 7.120 Å (Revue de Chimie Minerale 13, 55, 1976; COD 1524592). The relaxed volume is 0.6% smaller.", "Measurements find no magnetic order, down to 0.3 K, by heat capacity, on a polycrystal (Valenta et al., arXiv:2204.12025, 2022).", "Measured: volume 15.04 Å³/atom (diffraction)."], "notes_on_the_results": {"notes": ["The values with spin–orbit coupling rest on a further run, with no atom moved and the spins started along c. All the others leave it out. In our tests on six compounds, our DFT code and VASP differed by 0.01 eV per atom on average in the coupling's effect on the formation energy. The coupling's change in the states at the Fermi level is so large that it may come from a sharp peak in the density of states, and is then unreliable.", "In a separate calculation of its elastic constants at 0 K, a strain lowered the structure's energy, so it came out mechanically unstable. These values are for it undistorted.", "Another structure of this formula, one built by analogy with a form of YbFe₂, in space group P6_3/mmc, lies 10 meV per atom above the crystal.", "The relaxed crystal is itself among the listed phases, one from the Materials Project, and the Materials Project or the COD lists a sample in its space group."]}, "run_times": {"relaxation_and_ground_state": ["Our DFT code, r²SCAN single point, 8 runs: from 6 s (6 atoms, 8×8×8 k-mesh, light settings) to 7.2 min (12 atoms, 256 k-points, spin-polarised, light settings) on 4 vCPUs (AMD EPYC), summing to 13 min.", "Our DFT code, r²SCAN single point (12 atoms, 500 k-points, spin-polarised): 6.7 min on 16 vCPUs (AMD EPYC).", "Our DFT code, r²SCAN relaxation (6 atoms, 432 k-points, spin-polarised, 6 steps): 63 s on 4 vCPUs (AMD EPYC).", "Our DFT code, r²SCAN relaxation, 3 runs (12 atoms, spin-polarised): from 88 s (216 k-points, 2 steps) to 5.5 min (216 k-points, 10 steps) on 16 vCPUs (AMD EPYC), summing to 12 min.", "Our DFT code, r²SCAN single point with band energies (6 atoms, 1,024 k-points, bands at 96 k-points, spin-polarised): 47 s on 4 vCPUs (AMD EPYC).", "Our DFT code, r²SCAN single point with density of states (6 atoms, 6×6×6 k-mesh, 12×12×12 k-mesh for the density of states, spin-polarised): 25 s on 4 vCPUs (AMD EPYC).", "Our DFT code, r²SCAN+SOC single point with density of states (6 atoms, 6×6×6 k-mesh, 12×12×12 k-mesh for the density of states): 55 s on 16 vCPUs (AMD EPYC).", "Together these used 6.4 vCPU-hours."]}}